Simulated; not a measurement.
{"material": "PbSn₀.₂₅Ti₀.₇₅O₃/BaZr₀.₇₅Ti₀.₂₅O₃ on BaSn₀.₅Ti₀.₅O₃(001)", "family": "junctions of perovskite oxides", "design": {"substrate": "BaSn0.5Ti0.5O3", "face": "001", "first": "PbSn0.25Ti0.75O3", "second": "BaZr0.75Ti0.25O3"}, "junction": "PbSn₀.₂₅Ti₀.₇₅O₃/BaZr₀.₇₅Ti₀.₂₅O₃ on BaSn₀.₅Ti₀.₅O₃(001)", "structure": "perovskite", "substrate": "BaSn₀.₅Ti₀.₅O₃", "face": "(001)", "method": {"program": "dft", "version": "0.2.0 for most permittivities and relaxations of superlattices", "settings": "PAW at 520 eV. Each layer is relaxed in r²SCAN as a strained bulk crystal. Its band edges are those of a dielectric-dependent hybrid, which is PBE0 with its share of exact exchange set once to the inverse of the layer's electronic permittivity in r²SCAN. r²SCAN adds the shifts from a finer k-mesh and from spin–orbit coupling. The potentials at the atoms of an r²SCAN superlattice line up the two layers, whose middles are held while the interfaces relax, and the barriers are the mean of its two interfaces'."}, "check_against_measurements": {"summary": "The barrier for holes was compared with five measured junctions (Schafranek et al., 2011; Treske et al., 2015; Baniecki et al., 2017; Kim et al., 2019; Hoffmann et al., 2026), which are too few for a verdict. Two of the five are photoemission values that their authors think 0.3 and 0.4 eV too small, and two more junctions were left out since laboratories disagree. Its mean error was 0.58 eV in a value, more than the measured values' mean size of 0.34 eV, and 0.43 eV in a change between two junctions, which beats predicting no change (0.73 eV) only through one of the five. Two barriers calculated as 1.1 eV were measured as 0.16 and 0.30 eV, and one calculated as −0.54 eV as 0.15 eV. HSE06, which hadn't been chosen beforehand, did better on the same five, with 0.37 eV in a value and 0.16 eV in a change. The barrier for electrons did worse than predicting no change, with a mean error of 1.2 eV on six junctions, whose values were derived from valence offsets and gaps, or from tunnelling fits that their authors call underestimates (Kim et al., 2017 and 2019; Cho et al., 2021). Alloys and the gaps are unchecked.", "properties": {"barrier for holes": {"bar": "missed, with too few cases, an error in a change of 0.43 eV, against a bar of 0.35 and 0.73 for predicting no change, and an error in a value of 0.58 eV, against a bar of 0.17", "least_change_taken_as_resolved": "0.75 eV"}}, "failed": {"barrier for electrons": "an error in a change of 0.83 eV, against a bar of 0.13 and 0.27 for predicting no change"}}, "warnings": "An alloy is one small ordered cell, the interfaces are undoped, and the atoms don't vibrate. Whether a layer could be grown, or would relax its strain, separate or take another structure, is untested. Each bulk layer keeps a centre of inversion, so a ferroelectric is calculated unpolarised. The superlattice's free planes can polarise. In five junctions with a titanate, barring their moves in the plane changed the r²SCAN line-up by up to 0.05 eV. Relaxed in the DFT code's r²SCAN, eleven alloys' lattice constants lay from 0.1% below to 0.8% above the interpolated ones, so an alloy's strains can be out by that much. Two B cations in equal amounts are in rock-salt order, whose gap may be far from a random alloy's. The layers share an AO plane at one interface and a BO₂ plane at the other, and the barriers are the mean of the two. Those planes leave no charge even where the cations' valences differ, so any electron gas is left out.", "definitions": "The barrier for electrons is the second layer's conduction edge less the first's, and that for holes is the first's valence edge less the second's. Of the four methods, the last is the result, and the only one that the check against measurements speaks of. The substrate only sets the lattice in the plane. Strain is positive under tension, against a lattice that in an alloy is interpolated linearly between calculated ones.", "barriers_from_the_first_layer_into_the_second_eV": {"r²SCAN": {"electrons": 0.447, "holes": 0.727}, "HSE06": {"electrons": 0.368, "holes": 1.029}, "dielectric-dependent hybrid": {"electrons": 0.581, "holes": 1.277}, "that hybrid with spin–orbit coupling": {"electrons": 0.614, "holes": 1.266}}, "calculated_alignment": "straddling (type I)", "layers": [{"material": "PbSn₀.₂₅Ti₀.₇₅O₃", "is_an_ordered_model_of_an_alloy": true, "strains_along_the_cell_vectors_in_the_plane_percent": [2.35, 2.35], "principal_strains_in_the_plane_percent": [2.35, 2.35], "strain_along_the_growth_percent": -2.03, "mean_bonds_A": {"Sn–O": 2.067, "Ti–O": 1.996}, "mean_B_O_B_angles_degrees": {"in the plane": 168.7, "across the plane": 165.9}, "electronic_permittivity_r2scan": 6.95, "share_of_exact_exchange": 0.144, "orbitals_of_the_edges_r2scan": {"valence": {"O 2p": 0.731, "Pb 6s": 0.262}, "conduction": {"Ti 3d": 0.993}}, "gap_eV": {"r²SCAN": 1.775, "HSE06": 2.63, "dielectric-dependent hybrid": 2.528, "that hybrid with spin–orbit coupling": 2.504}, "structure_before_relaxing_A": {"symbols": ["O", "O", "O", "O", "O", "O", "O", "O", "O", "O", "O", "O", "Sn", "Ti", "Ti", "Ti", "Pb", "Pb", "Pb", "Pb"], "cell": [[5.745, 0.0, 0.0], [0.0, 5.745, 0.0], [0.0, 0.0, 7.828059]], "positions": [[1.292625, 1.579875, -0.195701], [4.165125, 1.292625, 0.195701], [1.579875, 4.452375, -0.195701], [4.452375, 4.165125, 0.195701], [0.287251, 0.0, 1.957015], [2.585249, 2.8725, 1.957015], [1.292625, 1.579875, 4.109731], [4.165125, 1.292625, 3.718329], [1.579875, 4.452375, 4.109731], [4.452375, 4.165125, 3.718329], [-0.287251, 0.0, 5.871044], [3.159751, 2.8725, 5.871044], [0.0, 0.0, 0.0], [2.8725, 2.8725, 0.0], [0.0, 0.0, 3.91403], [2.8725, 2.8725, 3.91403], [2.8725, 0.0, 1.957015], [0.0, 2.8725, 1.957015], [2.8725, 0.0, 5.871044], [0.0, 2.8725, 5.871044]]}, "structure_after_relaxing_A": {"symbols": ["O", "O", "O", "O", "O", "O", "O", "O", "O", "O", "O", "O", "Sn", "Ti", "Ti", "Ti", "Pb", "Pb", "Pb", "Pb"], "cell": [[5.745, 0.0, 0.0], [0.0, 5.745, 0.0], [-0.019495, -0.000135, 7.777169]], "positions": [[1.451533, 1.46813, 7.561152], [4.27309, 1.467368, 0.216248], [1.452415, 4.277497, 7.560921], [4.273972, 4.276735, 0.216017], [0.25433, -0.000147, 2.006227], [2.647568, 2.872534, 1.958233], [1.427815, 1.438224, 4.075573], [4.29741, 1.437947, 3.701414], [1.428095, 4.306918, 4.075756], [4.29769, 4.306641, 3.701596], [5.471175, 1.2e-05, 5.770942], [3.077937, 2.872331, 5.818936], [0.0, -0.0, 0.0], [2.8725, 2.8725, 0.0], [-0.009748, -6.8e-05, 3.888585], [2.862752, 2.872432, 3.888585], [2.909594, 6.7e-05, 1.984735], [-0.107555, 2.872452, 1.985856], [2.815911, -0.000202, 5.792434], [0.08806, 2.872413, 5.791313]]}}, {"material": "BaZr₀.₇₅Ti₀.₂₅O₃", "is_an_ordered_model_of_an_alloy": true, "strains_along_the_cell_vectors_in_the_plane_percent": [-2.16, -2.16], "principal_strains_in_the_plane_percent": [-2.16, -2.16], "strain_along_the_growth_percent": 1.57, "mean_bonds_A": {"Zr–O": 2.09, "Ti–O": 1.99}, "mean_B_O_B_angles_degrees": {"in the plane": 170.2, "across the plane": 180.0}, "electronic_permittivity_r2scan": 4.81, "share_of_exact_exchange": 0.208, "orbitals_of_the_edges_r2scan": {"valence": {"O 2p": 0.999}, "conduction": {"O 2p": 0.011, "Zr 4d": 0.3, "Ti 3d": 0.687}}, "gap_eV": {"r²SCAN": 2.949, "HSE06": 4.027, "dielectric-dependent hybrid": 4.386, "that hybrid with spin–orbit coupling": 4.385}, "structure_before_relaxing_A": {"symbols": ["O", "O", "O", "O", "O", "O", "O", "O", "O", "O", "O", "O", "Zr", "Zr", "Zr", "Ti", "Ba", "Ba", "Ba", "Ba"], "cell": [[5.745, 0.0, 0.0], [0.0, 5.745, 0.0], [0.0, 0.0, 8.414673]], "positions": [[1.292625, 1.579875, -0.210348], [4.165125, 1.292625, 0.210348], [1.579875, 4.452375, -0.210348], [4.452375, 4.165125, 0.210348], [0.287276, 0.0, 2.103668], [2.585224, 2.8725, 2.103668], [1.292625, 1.579875, 4.417685], [4.165125, 1.292625, 3.996988], [1.579875, 4.452375, 4.417685], [4.452375, 4.165125, 3.996988], [-0.287276, 0.0, 6.311005], [3.159776, 2.8725, 6.311005], [0.0, 0.0, 0.0], [2.8725, 2.8725, 0.0], [0.0, 0.0, 4.207337], [2.8725, 2.8725, 4.207337], [2.8725, 0.0, 2.103668], [0.0, 2.8725, 2.103668], [2.8725, 0.0, 6.311005], [0.0, 2.8725, 6.311005]]}, "structure_after_relaxing_A": {"symbols": ["O", "O", "O", "O", "O", "O", "O", "O", "O", "O", "O", "O", "Zr", "Zr", "Zr", "Ti", "Ba", "Ba", "Ba", "Ba"], "cell": [[5.745, 0.0, 0.0], [0.0, 5.745, 0.0], [-1.7e-05, -5e-06, 8.435263]], "positions": [[1.221338, 1.654345, 8.435093], [4.090643, 1.221347, -2.9e-05], [1.65434, 4.523648, 8.435292], [4.523645, 4.09065, 0.00017], [6.5e-05, 9.1e-05, 2.123771], [2.872408, 2.872347, 2.18337], [1.512043, 1.45038, 4.217773], [4.294616, 1.512055, 4.217661], [1.450366, 4.23294, 4.217602], [4.23294, 4.294616, 4.21749], [5.744918, -9.6e-05, 6.311492], [2.872574, 2.872648, 6.251893], [-0.0, 0.0, 0.0], [2.8725, 2.8725, 0.0], [-9e-06, -2e-06, 4.217632], [2.872491, 2.872498, 4.217632], [2.872497, -2.8e-05, 2.169439], [2e-06, 2.872473, 2.16943], [2.872485, 2.4e-05, 6.265824], [-2e-05, 2.872522, 6.265833]]}}], "superlattice": {"thicknesses_A": {"BaZr₀.₇₅Ti₀.₂₅O₃": 23.2, "PbSn₀.₂₅Ti₀.₇₅O₃": 25.3}, "atoms_held": [1, 3, 6, 8, 11, 14, 17, 20, 23, 26, 29, 31, 34, 36, 39, 42, 45, 48, 51, 53, 56, 59, 63, 66, 70, 73, 76, 79, 82, 85, 89, 92, 95, 98, 102, 105, 108, 111, 115, 118], "structure_before_relaxing_A": {"symbols": ["O", "O", "O", "O", "O", "O", "O", "O", "O", "O", "O", "O", "O", "O", "O", "O", "O", "O", "O", "O", "O", "O", "O", "O", "O", "O", "O", "O", "O", "O", "O", "O", "O", "Zr", "Zr", "Zr", "Zr", "Zr", "Zr", "Zr", "Zr", "Ti", "Ti", "Ti", "Ba", "Ba", "Ba", "Ba", "Ba", "Ba", "Ba", "Ba", "Ba", "Ba", "Ba", "O", "O", "O", "O", "O", "O", "O", "O", "O", "O", "O", "O", "O", "O", "O", "O", "O", "O", "O", "O", "O", "O", "O", "O", "O", "O", "O", "O", "O", "O", "O", "O", "O", "O", "O", "O", "O", "O", "O", "Sn", "Sn", "Sn", "Ti", "Ti", "Ti", "Ti", "Ti", "Ti", "Ti", "Ti", "Ti", "Ti", "Pb", "Pb", "Pb", "Pb", "Pb", "Pb", "Pb", "Pb", "Pb", "Pb", "Pb", "Pb", "Pb"], "cell": [[5.745, 0.0, 0.0], [0.0, 5.745, 0.0], [-0.063405, -0.000452, 48.472773]], "positions": [[1.15795, 1.653897, 48.472602], [1.221338, 1.654345, 8.435093], [1.221321, 1.65434, 16.870356], [4.090626, 1.221342, 8.435234], [4.090609, 1.221337, 16.870497], [1.654357, 4.523653, 2.9e-05], [1.65434, 4.523648, 8.435292], [1.654323, 4.523643, 16.870555], [4.523628, 4.090645, 8.435433], [4.523611, 4.09064, 16.870696], [6.5e-05, 9.1e-05, 2.123771], [4.8e-05, 8.6e-05, 10.559034], [3.1e-05, 8.1e-05, 18.994297], [2.872408, 2.872347, 2.18337], [2.872391, 2.872342, 10.618633], [2.872374, 2.872337, 19.053896], [1.512043, 1.45038, 4.217773], [1.512026, 1.450375, 12.653036], [1.512009, 1.45037, 21.088299], [4.294616, 1.512055, 4.217661], [4.294599, 1.51205, 12.652924], [4.294582, 1.512045, 21.088187], [1.450366, 4.23294, 4.217602], [1.450349, 4.232935, 12.652865], [1.450332, 4.23293, 21.088128], [4.23294, 4.294616, 4.21749], [4.232923, 4.294611, 12.652753], [4.232906, 4.294606, 21.088016], [-8.2e-05, 5.744904, 6.311492], [-9.9e-05, -0.000101, 14.746755], [2.872574, 2.872648, 6.251893], [2.872557, 2.872643, 14.687156], [2.87254, 2.872638, 23.122419], [0.0, -0.0, -0.0], [-1.7e-05, -5e-06, 8.435263], [-3.4e-05, -1e-05, 16.870526], [2.872483, 2.872495, 8.435263], [2.872466, 2.87249, 16.870526], [-9e-06, -2e-06, 4.217632], [-2.6e-05, -7e-06, 12.652895], [-4.3e-05, -1.2e-05, 21.088158], [2.872491, 2.872498, 4.217632], [2.872474, 2.872493, 12.652895], [2.872457, 2.872488, 21.088158], [2.872497, 5.744972, 2.169439], [2.87248, -3.3e-05, 10.604702], [2.872463, -3.8e-05, 19.039965], [2e-06, 2.872473, 2.16943], [-1.5e-05, 2.872468, 10.604693], [-3.2e-05, 2.872463, 19.039956], [2.872485, 2.4e-05, 6.265824], [2.872468, 1.9e-05, 14.701087], [-2e-05, 2.872522, 6.265833], [-3.7e-05, 2.872517, 14.701096], [-5.4e-05, 2.872512, 23.136359], [1.466108, 1.468218, 24.925248], [1.446613, 1.468083, 32.702417], [1.427118, 1.467948, 40.479586], [4.26817, 1.467321, 25.357513], [4.248675, 1.467186, 33.134682], [4.22918, 1.467051, 40.911851], [4.27309, 1.467368, 0.216248], [1.46699, 4.277585, 24.925017], [1.447495, 4.27745, 32.702186], [1.428, 4.277315, 40.479355], [4.269052, 4.276688, 25.357282], [4.249557, 4.276553, 33.134451], [4.230062, 4.276418, 40.91162], [4.273972, 4.276735, 0.216017], [0.24941, -0.000194, 27.147492], [0.229915, 5.744671, 34.924661], [0.21042, 5.744536, 42.70183], [2.642648, 2.872487, 27.099498], [2.623153, 2.872352, 34.876667], [2.603658, 2.872217, 42.653836], [1.422895, 1.438177, 29.216838], [1.4034, 1.438042, 36.994007], [1.383905, 1.437907, 44.771176], [4.29249, 1.4379, 28.842679], [4.272995, 1.437765, 36.619848], [4.2535, 1.43763, 44.397017], [1.423175, 4.306871, 29.217021], [1.40368, 4.306736, 36.99419], [1.384185, 4.306601, 44.771359], [4.29277, 4.306594, 28.842861], [4.273275, 4.306459, 36.62003], [4.25378, 4.306324, 44.397199], [5.48575, 0.0001, 23.135038], [5.466255, -3.5e-05, 30.912207], [5.44676, -0.00017, 38.689376], [5.427265, -0.000305, 46.466545], [3.073017, 2.872284, 30.960201], [3.053522, 2.872149, 38.73737], [3.034027, 2.872014, 46.514539], [-0.00492, -4.7e-05, 25.141265], [-0.024415, -0.000182, 32.918434], [-0.04391, -0.000317, 40.695603], [2.86758, 2.872453, 25.141265], [2.848085, 2.872318, 32.918434], [2.82859, 2.872183, 40.695603], [2.8725, 2.8725, -0.0], [-0.014668, -0.000115, 29.02985], [-0.034163, -0.00025, 36.807019], [-0.053658, -0.000385, 44.584188], [2.857832, 2.872385, 29.02985], [2.838337, 2.87225, 36.807019], [2.818842, 2.872115, 44.584188], [2.904674, 2e-05, 27.126], [2.885179, -0.000115, 34.903169], [2.865684, -0.00025, 42.680338], [5.632525, 2.872405, 27.127121], [5.61303, 2.87227, 34.90429], [5.593535, 2.872135, 42.681459], [2.830486, -0.000114, 23.15653], [2.810991, -0.000249, 30.933699], [2.791496, 5.744616, 38.710868], [2.772001, 5.744481, 46.488037], [0.08314, 2.872366, 30.932578], [0.063645, 2.872231, 38.709747], [0.04415, 2.872096, 46.486916]]}, "structure_after_relaxing_A": {"symbols": ["O", "O", "O", "O", "O", "O", "O", "O", "O", "O", "O", "O", "O", "O", "O", "O", "O", "O", "O", "O", "O", "O", "O", "O", "O", "O", "O", "O", "O", "O", "O", "O", "O", "Zr", "Zr", "Zr", "Zr", "Zr", "Zr", "Zr", "Zr", "Ti", "Ti", "Ti", "Ba", "Ba", "Ba", "Ba", "Ba", "Ba", "Ba", "Ba", "Ba", "Ba", "Ba", "O", "O", "O", "O", "O", "O", "O", "O", "O", "O", "O", "O", "O", "O", "O", "O", "O", "O", "O", "O", "O", "O", "O", "O", "O", "O", "O", "O", "O", "O", "O", "O", "O", "O", "O", "O", "O", "O", "O", "Sn", "Sn", "Sn", "Ti", "Ti", "Ti", "Ti", "Ti", "Ti", "Ti", "Ti", "Ti", "Ti", "Pb", "Pb", "Pb", "Pb", "Pb", "Pb", "Pb", "Pb", "Pb", "Pb", "Pb", "Pb", "Pb"], "cell": [[5.745, 0.0, 0.0], [0.0, 5.745, 0.0], [-0.063405, -0.000452, 48.472773]], "positions": [[1.373311, 1.55134, 48.56371], [1.221338, 1.654345, 8.435093], [1.225119, 1.652413, 16.851454], [4.090626, 1.221342, 8.435234], [4.094297, 1.228918, 16.864432], [1.497131, 4.317629, 0.113972], [1.65434, 4.523648, 8.435292], [1.648388, 4.517436, 16.85565], [4.523628, 4.090645, 8.435433], [4.514308, 4.09797, 16.851832], [0.01698, 0.010762, 2.163573], [4.8e-05, 8.6e-05, 10.559034], [0.005225, -0.001999, 18.973165], [2.85921, 2.87413, 2.153041], [2.872391, 2.872342, 10.618633], [2.865631, 2.887178, 19.032161], [1.504699, 1.46784, 4.236179], [1.512026, 1.450375, 12.653036], [1.484239, 1.510203, 21.018139], [4.280895, 1.502329, 4.230797], [4.294599, 1.51205, 12.652924], [4.293971, 1.543437, 21.004834], [1.4698, 4.242949, 4.238233], [1.450349, 4.232935, 12.652865], [1.471643, 4.2721, 21.070179], [4.245483, 4.278011, 4.223855], [4.232923, 4.294611, 12.652753], [4.24458, 4.301242, 21.05033], [-0.000904, 5.744939, 6.322042], [-9.9e-05, -0.000101, 14.746755], [2.877436, 2.87238, 6.250692], [2.872557, 2.872643, 14.687156], [2.893024, 2.964791, 23.114102], [0.016135, -0.048316, 0.06171], [-1.7e-05, -5e-06, 8.435263], [0.00019, 0.001701, 16.867157], [2.872483, 2.872495, 8.435263], [2.871731, 2.872448, 16.840556], [0.002422, -0.001794, 4.226917], [-2.6e-05, -7e-06, 12.652895], [4.4e-05, -0.011949, 21.067522], [2.874868, 2.86798, 4.254596], [2.872474, 2.872493, 12.652895], [2.872846, 2.811295, 20.995795], [2.875322, 5.723768, 2.148777], [2.87248, -3.3e-05, 10.604702], [2.873964, -0.016104, 19.040625], [0.018496, 2.866405, 2.146466], [-1.5e-05, 2.872468, 10.604693], [0.000785, 2.878518, 19.015493], [2.873789, -0.000794, 6.264737], [2.872468, 1.9e-05, 14.701087], [0.001095, 2.872857, 6.264665], [-3.7e-05, 2.872517, 14.701096], [-0.018385, 2.852204, 23.090457], [1.47195, 1.499602, 25.052173], [1.446613, 1.468083, 32.702417], [1.344081, 1.563788, 40.554856], [4.316296, 1.537781, 25.173037], [4.248675, 1.467186, 33.134682], [4.186726, 1.454016, 40.802005], [4.249907, 1.502549, 0.19581], [1.536629, 4.352467, 25.057299], [1.447495, 4.27745, 32.702186], [1.456665, 4.359292, 40.521922], [4.277117, 4.327178, 25.102832], [4.249557, 4.276553, 33.134451], [4.211234, 4.288464, 40.852766], [4.23727, 4.30106, 0.131002], [0.209273, 0.060989, 27.128673], [0.229915, 5.744671, 34.924661], [0.070886, 5.903299, 42.705042], [2.909408, 2.967159, 27.081747], [2.623153, 2.872352, 34.876667], [2.648811, 2.983631, 42.673178], [1.495616, 1.488043, 29.151563], [1.4034, 1.438042, 36.994007], [1.359554, 1.568151, 44.666896], [4.391882, 1.48905, 28.923985], [4.272995, 1.437765, 36.619848], [4.244996, 1.507583, 44.547705], [1.541656, 4.32809, 29.115464], [1.40368, 4.306736, 36.99419], [1.345366, 4.413455, 44.675927], [4.395407, 4.346264, 28.923835], [4.273275, 4.306459, 36.62003], [4.223134, 4.397946, 44.564898], [5.723448, 0.031446, 23.11229], [5.644934, 0.052512, 30.906442], [5.44676, -0.00017, 38.689376], [5.61009, 0.155345, 46.491178], [3.116097, 2.916071, 30.963762], [3.053522, 2.872149, 38.73737], [2.786132, 2.985558, 46.563632], [-0.016898, -0.004259, 25.127083], [-0.024415, -0.000182, 32.918434], [-0.047252, -0.023673, 40.693174], [2.817537, 2.73842, 25.066351], [2.848085, 2.872318, 32.918434], [2.927194, 2.80888, 40.676117], [2.926741, 2.803207, 0.193151], [-0.191446, -0.010611, 29.008639], [-0.034163, -0.00025, 36.807019], [-0.052593, -0.169921, 44.600373], [2.706149, 2.80948, 29.048059], [2.838337, 2.87225, 36.807019], [2.899925, 2.668981, 44.627763], [2.68052, -0.306107, 27.067258], [2.885179, -0.000115, 34.903169], [2.853985, -0.344371, 42.657257], [5.400689, 2.794454, 27.109299], [5.61303, 2.87227, 34.90429], [5.914474, 2.631571, 42.699863], [2.87561, -0.372304, 23.169873], [2.638578, -0.115631, 30.946333], [2.791496, 5.744616, 38.710868], [2.87891, 5.36421, 46.546024], [-0.14432, 2.786211, 30.920867], [0.063645, 2.872231, 38.709747], [0.217383, 2.636176, 46.527724]]}}, "run_times": ["r²SCAN relaxation of a strained layer in the DFT code, 4 runs (20 atoms): 58 to 67 s each on 16 vCPUs (Intel Xeon).", "r²SCAN bands and permittivity of a strained layer in the DFT code, 2 runs (20 atoms): 169 to 231 s each on 16 vCPUs (Intel Xeon).", "r²SCAN, HSE06, dielectric-dependent hybrid and spin–orbit levels of a strained layer in the DFT code, 2 runs (20 atoms): 267 to 731 s each on 16 vCPUs (Intel Xeon).", "r²SCAN relaxation of the superlattice (120 atoms): 527 s on 16 vCPUs (Intel Xeon)."]}